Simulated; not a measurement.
{"formula": "RhRuO4", "space_group": "P2_1/c", "property": "magnetic moments under pressure", "method": {"name": "r²SCAN, from cells of slightly less and more volume with the shape and atoms relaxed, at 0 K", "program": "dft", "known_error": "In our tests of r²SCAN on three strongly magnetic metals, the net moment's fall with pressure was within 12% of the measured one in two of them, but three times too small in YFe₂, and in 29 crystals whose d ln m/d ln V was 1 or more, another meta-GGA found no magnetic order in half, and typically differed by a factor of two in the rest."}, "notes": ["The remaining notes are on the crystal's structure and ground state.", "Without a U, r²SCAN can turn an insulating oxide or halide with moments into a metal.", "r²SCAN can give a metal moments that are too large, or that the real one lacks, and can choose the wrong order."], "caution": "The crystal's structure or ground state is in some doubt; see the notes after the results.", "values": {"log_moment_slope_with_log_volume": 3.01, "hydrostatic_bulk_modulus_GPa": 265}, "structure": {"cell": {"a": 5.452, "b": 4.483, "c": 5.468, "beta": 110.88}, "sites": [["Rh", "2a", 0, 0, 0], ["Ru", "2d", 0.5, 0, 0.5], ["O", "4e", 0.1576, 0.191, 0.3489], ["O", "4e", 0.3491, 0.698, 0.6551]], "relaxed_in": "r²SCAN", "starting_structure": "a calculated one from the Alexandria database"}, "ground_state": {"method": "r²SCAN", "program": "dft", "energy_above_hull_meV_per_atom": 0, "magnetic_order": "antiferromagnetic"}, "notes_on_the_results": {"notes": ["With 2% less and more volume (steps of 0.02 in ln V), and the shape and atoms relaxed, in the same magnetic order, the pressure changes by +5.55 and −5.04 GPa, which is a bulk modulus of 265 GPa. Each 1% of volume changes a by 0.32%, b by 0.42% and c by 0.33%, and the angles too.", "The integral of the spin density's size, which is 0.15 μB per atom, changes by −6.07% when squeezed and by +5.97% when stretched, so d ln m/d ln V is 3.01.", "The remaining notes are on the crystal's structure and ground state.", "The ground state leaves out spin–orbit coupling, which is strong on Ru, and can change or remove the moments, and with them the order and any gap."]}, "run_times": {"this_property": ["r²SCAN relaxation in a fixed cell, 7 runs (12 atoms, 672 k-points, spin-polarised): from 24 s (2 steps) to 2.1 min (3 steps) on 16 vCPUs, summing to 9.2 min."]}}